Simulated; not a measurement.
{"molecule": "Rh(allyl)(CO)", "what": "The cross section and rate for the ionisation of (allyl)(carbonyl)rhodium by electrons, with its polarisability, in the gas", "formula": "C4H5ORh", "ligands": {"allyl": "allyl", "CO": "carbonyl"}, "about": "Each species is calculated as one molecule in vacuum, in its lowest form found. Molecules are chosen to fill series, and some have never been made.", "series": ["The ions of M(allyl)(CO), in the gas", "The ions of Rh(CO)X, in the gas", "The ions of Rh(allyl)(CO)ₙ, in the gas"], "method": {"structure": "The lowest form found of the neutral, a singlet, from starts that the learned potential OrbMol-v2 proposed. It was relaxed in ωB97X-D3(BJ), in PySCF.", "cross_section": "The binary-encounter-Bethe (BEB) model of Kim and Rudd (Phys. Rev. A 50, 3954), a formula with no fitted constant, on the binding and kinetic energies of Hartree–Fock orbitals from PySCF 2.15.1. Those are in def2-TZVP. The level with the largest share (78%) of the orbital that ωB97X-D3(BJ)'s ion lacks is moved to ωB97M-V's vertical ionisation energy, as is any that lies above that, and the others keep Hartree–Fock's energies, which are often too deep. The rates depend strongly on those levels, so they're rougher than the peak. It's the total over all the ions that a collision gives, but leaves out excitation followed by autoionisation. Orbitals of like energies are listed together. Atoms beyond Ne have that basis uncontracted, and SBKJC core potentials, after Huo and Kim (Chem. Phys. Lett. 319, 576). Ionisation from those cores is left out.", "on_G₀W₀'s_levels": "The same sum, on ωB97X-D3(BJ)'s orbitals in that basis, with their binding energies from PySCF's G₀W₀ (density-fitted, by analytic continuation), and with no level moved. Each estimates a band of the photoelectron spectrum, without spin–orbit coupling, though beyond about 20 eV a real band often breaks up into satellites. Levels that DFT puts deeper than 40 eV only keep DFT's energies, and are marked so. A level's make-up is Löwdin's, in the free atoms' orbitals.", "dipole_and_polarisability": "ωB97M-V without its VV10 term, in PySCF, with all electrons in x2c-TZVPPall and diffuse functions. The polarisability is the electronic part alone, from the dipole in small static fields."}, "checks_against_measurements": ["On 1 measured peak cross section of a transition metal's compound, BEB on Hartree–Fock's levels is off by 0.30 Å² (2.0%), but that is too few to judge. BEB on G₀W₀'s levels is off by 9.7%.", "The rates, and the cross sections away from the peak, aren't checked.", "On 23 measured first photoelectron bands of transition metals' compounds (mostly closed shells), G₀W₀ is off by a mean of 0.25 eV (2.6%) and at most 0.7 eV, which passes the limit of 5% that was set beforehand. Their deeper levels aren't checked.", "On 16 measured polarisabilities (of hydrides, halides, three metallocenes and OsO4), ωB97M-V is off by a mean of 0.31 Å³ (3.6%), which passes the limit of 6% that was set beforehand, as do its trends. It had no case like this one, so this counts as unchecked."], "vertical_ionisation_energy_eV": {"ωB97M-V": 7.5, "PBE0-D3(BJ)": 7.55, "r²SCAN-D4": 7.64, "B2GP-PLYP-D3(BJ)": 7.8, "CCSD(T)": 7.69}, "Hartree–Fock_orbitals_[binding_eV,kinetic_eV,electrons]": [[8.9, 57.2, 2, "moved to the ionisation energy"], [9.4, 51.5, 2], [10.0, 71.4, 2], [10.2, 62.2, 2], [10.7, 65.3, 2], [12.1, 36.4, 2], [14.3, 33.3, 2], [14.8, 31.4, 2], [16.1, 32.0, 2], [17.0, 52.0, 4], [17.5, 50.3, 2], [18.1, 29.7, 2], [20.9, 33.8, 2], [21.6, 67.6, 2], [24.9, 38.1, 2], [29.5, 40.0, 2], [40.6, 77.5, 2], [63.1, 64.6, 6], [100.5, 43.1, 2], [306.6, 436.0, 8], [561.6, 794.4, 2]], "BEB_cross_section_Å²": {"8 eV": 0.0832, "10 eV": 0.508, "12 eV": 1.45, "15 eV": 3.1, "20 eV": 6.16, "30 eV": 10.9, "50 eV": 15.0, "70 eV": 16.0, "100 eV": 15.9, "200 eV": 13.0, "500 eV": 7.83, "1000 eV": 4.8}, "its_peak": {"eV": 79, "Å²": 16.1}, "BEB_rate_coefficient_for_Maxwellian_electrons_m³_per_s": {"kT = 2 eV": {"value": 7.7e-16, "with_the_methods'_highest_and_lowest_ionisation_energies": [6.9e-16, 7.7e-16]}, "kT = 3 eV": {"value": 4.7e-15, "with_the_methods'_highest_and_lowest_ionisation_energies": [4.4e-15, 4.7e-15]}, "kT = 5 eV": {"value": 2.5e-14, "with_the_methods'_highest_and_lowest_ionisation_energies": [2.4e-14, 2.5e-14]}, "kT = 10 eV": {"value": 1.2e-13, "with_the_methods'_highest_and_lowest_ionisation_energies": [1.1e-13, 1.2e-13]}}, "on_G₀W₀'s_levels": {"G₀W₀_levels_[binding_eV,kinetic_eV,electrons,make-up]": [[7.4, 64.0, 2, "82% Rh 4d"], [8.0, 69.0, 2, "89% Rh 4d"], [8.4, 64.3, 2, "74% Rh 4d"], [8.7, 64.6, 2, "74% Rh 4d"], [9.9, 49.6, 2, "47% C 2p, 44% Rh 4d"], [11.5, 34.3, 2, "76% C 2p"], [13.4, 34.7, 2, "64% C 2p, 29% H 1s"], [13.8, 32.6, 2, "56% C 2p, 30% H 1s"], [15.0, 33.5, 2, "67% C 2p, 22% H 1s"], [15.2, 52.3, 6, "50% O 2p, 30% C 2p"], [16.6, 29.2, 2, "61% C 2p, 25% H 1s"], [18.4, 66.0, 2, "45% O 2p, 23% C 2s"], [18.9, 34.9, 2, "34% C 2p, 30% H 1s"], [21.9, 39.2, 2, "48% C 2s, 24% H 1s"], [25.5, 40.8, 2, "65% C 2s"], [34.1, 78.6, 2, "58% O 2s"], [55.3, 65.1, 4, "100% Rh 4p", "DFT's"], [56.1, 64.7, 2, "98% Rh 4p", "DFT's"], [88.8, 43.8, 2, "96% Rh 4s", "DFT's"], [280.6, 435.4, 8, "99% C 1s", "DFT's"], [524.6, 793.7, 2, "100% O 1s", "DFT's"]], "BEB_cross_section_Å²": {"8 eV": 0.0923, "10 eV": 1.05, "12 eV": 2.34, "15 eV": 4.37, "20 eV": 8.21, "30 eV": 13.6, "50 eV": 17.9, "70 eV": 18.9, "100 eV": 18.5, "200 eV": 14.9, "500 eV": 8.93, "1000 eV": 5.45}, "its_peak": {"eV": 75, "Å²": 18.9}, "BEB_rate_coefficient_for_Maxwellian_electrons_m³_per_s": {"kT = 2 eV": 1.2e-15, "kT = 3 eV": 6.9e-15, "kT = 5 eV": 3.4e-14, "kT = 10 eV": 1.5e-13}, "agreement": "Its first level, at 7.44 eV, is 1% below ωB97M-V's vertical ionisation energy without its spin–orbit shift. Its peak is 17% above that on Hartree–Fock's levels, and its rate at kT = 3 eV is 48% above theirs."}, "in_ωB97M-V": {"dipole_moment_D": 1.85, "mean_polarisability_Å³": 12.8}, "atoms_in_ωB97X-D3(BJ)_Å": "Rh 0.000 0.000 0.000; C 1.360 1.543 0.061; C 0.235 1.931 0.852; C -1.016 1.930 0.234; H 2.311 1.391 0.560; H 1.443 1.912 -0.960; H 0.313 1.968 1.934; H -1.913 2.049 0.834; H -1.103 2.197 -0.817; C 1.293 -1.344 -0.127; O 2.155 -2.094 -0.173", "run_times": ["ωB97X-D3(BJ) relaxations of a neutral species, with its vibrations, and its single points in four functionals and with spin–orbit coupling, and its ions at that structure, its Hartree–Fock orbitals and its dipole in small fields, in PySCF (11 atoms): 789 s on 8 vCPUs (Intel Xeon).", "ωB97X-D3(BJ) single points of a neutral and its cation, with the neutral's Hartree–Fock orbitals and G0W0 levels, in PySCF (11 atoms): 43 s on 4 vCPUs (AMD EPYC)."]}